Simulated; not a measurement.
{"formula": "PtInF6", "space_group": "P-1", "property": "phonon spectrum", "method": {"name": "harmonic phonons by finite displacements in r²SCAN", "program": "The DFT code for the forces and phonopy 4.13 for the interpolation, with our own scripts for the force constants and sums", "known_error": "In our tests of r²SCAN on magnetic insulators, mostly with a U, the highest optical frequency at Γ, without any longitudinal shift, was typically 1% from the measured one and at worst 35% (17 crystals), and the entropy, which lacks the spins' part, up to 22% too low (4)."}, "notes": ["The force constants are from frozen waves at 8 distinct wavevectors, on a superlattice that is at least 10 Å across.", "The LO–TO splitting is from Born charges and ε∞ found by perturbation theory with PBEsol+U, on the crystal as relaxed in PBEsol+U, with a U of 2.5 eV on Pt, so the longitudinal modes and the highest frequency are less sure than the rest.", "The optical frequencies at Γ are without the shift of the longitudinal modes.", "The sums over the modes are given whether or not the crystal survives to each temperature, and leave out anharmonicity, thermal expansion and the spins' part.", "An instability between the calculated wavevectors could be missed, as could a weak one to a uniform strain.", "The Debye temperature is that of a Debye spectrum with the same mean frequency, and can lie far from the usual one, which rests on the sound waves.", "The dispersion's lines are in the reciprocal axes of the conventional cell, and run from Γ up to the wave that doubles the primitive cell. A point with * is interpolated, which is least sure for the lowest branches, and can make a real mode imaginary. At ζ = 0 the longitudinal modes have their shift for that direction.", "Wavevectors q are in the reciprocal axes of the conventional cell.", "The values leave out spin–orbit coupling.", "The remaining notes are on the crystal's structure and ground state.", "With spin–orbit coupling a gap in r²SCAN is usually too narrow, so it needn't be nearer the real one than the gap without.", "The magnetic orders were compared without spin–orbit coupling, which is strong on Pt, and can change which is lowest.", "r²SCAN can choose the wrong magnetic order, or give one to a crystal that really has none."], "caution": "The crystal's structure or ground state is in some doubt; see the notes after the results.", "structure": {"cell": {"a": 5.022, "b": 5.111, "c": 5.601, "alpha": 89.51, "beta": 64.25, "gamma": 62.04}, "sites": [["Pt", "1a", 0, 0, 0], ["In", "1g", 0, 0.5, 0.5], ["F", "2i", 0.1462, 0.0969, 0.2463], ["F", "2i", 0.1668, 0.2333, 0.7544], ["F", "2i", 0.4807, 0.4216, 0.2618]], "relaxed_in": "r²SCAN", "starting_structure": "a calculated one from the Alexandria database"}, "values": {"has_imaginary_modes": false, "highest_frequency_cm-1": 607, "optical_frequencies_at_gamma_cm-1": [111, 113, 138, 140, 155, 163, 199, 201, 215, 237, 251, 255, 274, 333, 348, 444, 468, 498, 527, 531, 596], "highest_longitudinal_frequency_at_gamma_cm-1": 607, "frequencies_at_zone_boundary_cm-1": {"q = (1/2, 0, 0)": [40, 45, 75, 88, 101, 109, 146, 150, 157, 201, 211, 225, 229, 238, 268, 281, 333, 364, 467, 498, 506, 528, 536, 589], "q = (1/2, 1/2, 1/2)": [50, 57, 63, 90, 122, 125, 142, 146, 154, 169, 216, 224, 232, 237, 277, 283, 335, 356, 441, 497, 531, 537, 549, 575], "q = (0, 1/2, 1/2)": [51, 57, 68, 93, 118, 126, 140, 151, 152, 160, 221, 221, 231, 260, 271, 272, 338, 354, 440, 498, 530, 539, 547, 574], "q = (1/2, 1/2, 0)": [64, 77, 87, 95, 96, 108, 108, 110, 165, 187, 221, 232, 244, 251, 281, 305, 310, 332, 434, 487, 512, 518, 593, 594], "q = (0, 0, 1/2)": [72, 76, 83, 90, 108, 109, 118, 141, 159, 187, 209, 216, 244, 266, 288, 303, 313, 325, 431, 491, 512, 518, 595, 601], "q = (1/2, 0, 1/2)": [75, 75, 87, 90, 101, 109, 111, 154, 172, 176, 192, 234, 246, 256, 276, 307, 318, 331, 433, 493, 514, 515, 589, 593], "q = (0, 1/2, 0)": [78, 82, 84, 93, 99, 99, 110, 140, 175, 179, 208, 222, 254, 255, 296, 313, 316, 327, 433, 487, 510, 512, 587, 594]}, "dispersion_cm-1": {"(ζ, 0, 0)": {"ζ = 0": [0, 0, 0, 113, 113, 140, 141, 155, 164, 199, 201, 218, 237, 251, 267, 274, 335, 354, 444, 468, 527, 531, 565, 596], "ζ = 1/8*": [9, 10, 36, 108, 114, 131, 140, 154, 164, 199, 203, 219, 241, 250, 260, 276, 335, 355, 443, 468, 527, 531, 565, 596], "ζ = 1/4*": [20, 23, 68, 100, 106, 114, 141, 151, 164, 200, 206, 221, 243, 247, 256, 279, 335, 358, 448, 468, 527, 530, 559, 596], "ζ = 3/8*": [33, 38, 81, 94, 96, 108, 145, 148, 161, 200, 209, 225, 232, 241, 264, 281, 334, 362, 467, 469, 527, 529, 541, 592], "ζ = 1/2": [40, 45, 75, 88, 101, 109, 146, 150, 157, 201, 211, 225, 229, 238, 268, 281, 333, 364, 467, 498, 506, 528, 536, 589]}, "(0, ζ, 0)": {"ζ = 0": [0, 0, 0, 112, 113, 140, 141, 163, 163, 199, 201, 216, 237, 251, 274, 285, 340, 357, 444, 468, 501, 527, 584, 596], "ζ = 1/8*": [22, 23, 28, 109, 112, 138, 144, 156, 160, 191, 209, 214, 238, 258, 278, 283, 338, 354, 442, 470, 503, 525, 584, 596], "ζ = 1/4*": [44, 46, 54, 103, 108, 130, 137, 147, 160, 187, 210, 216, 241, 270, 280, 287, 331, 347, 438, 476, 506, 521, 585, 596], "ζ = 3/8*": [65, 68, 75, 97, 101, 115, 120, 142, 168, 184, 208, 220, 246, 265, 290, 301, 322, 336, 434, 484, 509, 515, 586, 595], "ζ = 1/2": [78, 82, 84, 93, 99, 99, 110, 140, 175, 179, 208, 222, 254, 255, 296, 313, 316, 327, 433, 487, 510, 512, 587, 594]}, "(0, 0, ζ)": {"ζ = 0": [0, 0, 0, 113, 117, 139, 141, 155, 180, 199, 201, 221, 237, 251, 260, 274, 335, 349, 444, 468, 507, 531, 596, 599], "ζ = 1/8*": [21, 24, 31, 111, 117, 129, 145, 154, 174, 199, 202, 218, 240, 255, 262, 277, 333, 346, 442, 470, 509, 529, 596, 599], "ζ = 1/4*": [40, 47, 60, 104, 114, 119, 137, 156, 161, 195, 203, 216, 243, 261, 271, 285, 327, 339, 437, 477, 514, 524, 595, 600], "ζ = 3/8*": [58, 68, 82, 96, 102, 117, 125, 147, 158, 189, 207, 216, 244, 264, 282, 295, 319, 330, 433, 486, 516, 517, 595, 601], "ζ = 1/2": [72, 76, 83, 90, 108, 109, 118, 141, 159, 187, 209, 216, 244, 266, 288, 303, 313, 325, 431, 491, 512, 518, 595, 601]}}, "density_of_states": {"bin_width_cm-1": 40, "percent_of_modes": [1, 9, 13, 11, 6, 10, 10, 6, 7, 0, 2, 3, 8, 4, 8, 0]}, "mean_frequency_cm-1": 267, "mean_frequency_by_element_cm-1": {"Pt": 159, "In": 175, "F": 301}, "debye_temperature_of_the_mean_frequency_K": 513, "widest_gap_cm-1": 54, "branch_groups": [{"branches": 18, "range_cm-1": [0, 364], "kinetic_energy_percent": {"F": 69, "In": 15, "Pt": 15}}, {"branches": 6, "range_cm-1": [418, 607], "kinetic_energy_percent": {"F": 92}}], "zero_point_energy_meV_per_atom": 49.7, "vibrational_free_energy_meV_per_atom": {"50 K": 49, "100 K": 46, "200 K": 32, "298 K": 9, "600 K": -102, "1000 K": -305}, "vibrational_entropy_J_per_K_mol_atoms": {"50 K": 2.9, "100 K": 8.5, "200 K": 18.7, "298 K": 26.6, "600 K": 42.4, "1000 K": 54.8}, "isochoric_heat_capacity_J_per_K_mol_atoms": {"50 K": 5.2, "100 K": 11.3, "200 K": 18.1, "298 K": 21.1, "600 K": 23.8, "1000 K": 24.5}, "isochoric_specific_heat_at_298_K_J_per_g_K": 0.398, "mean_on_site_force_constant_N_per_m": {"Pt": 519, "In": 318, "F": 132}, "rms_displacement_along_one_axis_at_298_K_Å": {"Pt": 0.096, "In": 0.102, "F": 0.135}, "rms_displacement_along_one_axis_at_0_K_Å": {"Pt": 0.032, "In": 0.037, "F": 0.067}, "rms_displacement_by_axis_at_298_K_Å": {"Pt": {"a": 0.093, "b": 0.096, "c": 0.099}, "In": {"a": 0.1, "b": 0.105, "c": 0.106}, "F": {"a": 0.125, "b": 0.133, "c": 0.145}}}, "ground_state": {"method": "r²SCAN", "program": "dft", "energy_above_hull_meV_per_atom": 71, "magnetic_order": "antiferromagnetic"}, "notes_on_the_results": {"notes": ["The zone's boundary is listed only where a wave doubles the cell. The softest mode there has 50% of its kinetic energy on Pt, 32% on In and 19% on F, and moves the atoms mostly along c.", "The forces are those of its calculated antiferromagnetic order at 0 K.", "The remaining notes are on the crystal's structure and ground state.", "Without a U, the gap in r²SCAN of a compound with moments on an open d shell can be several times too narrow."]}, "run_times": {"this_property": ["r²SCAN single point, 124 runs (spin-polarised): from 6 s (16 atoms, 108 k-points) to 71 s (32 atoms, 54 k-points) on 16 vCPUs, summing to 45 min.", "PBEsol+U single point, 4 runs (16 atoms, spin-polarised): from 6 s (24 k-points, light settings) to 11 s (48 k-points) on 4 vCPUs (AMD EPYC), summing to 33 s.", "PBEsol+U single point (16 atoms, 168 k-points, spin-polarised): 16 s on 16 vCPUs (AMD EPYC).", "PBEsol+U search for the lowest filling of the orbitals, 2 runs (16 atoms, 12 k-points, spin-polarised, light settings): 3 to 4 s each on 4 vCPUs (AMD EPYC).", "PBEsol+U relaxation (16 atoms, 48 k-points, spin-polarised, 9 steps): 12 s on 16 vCPUs (AMD EPYC).", "PBEsol+U single point with band energies, 3 runs (16 atoms, 168 k-points, spin-polarised): from 11 s (bands at 24 k-points) to 19 s (bands at 45 k-points) on 16 vCPUs, summing to 47 s.", "PBEsol+U DFPT permittivity and Born charges with their ground state (16 atoms, 96 k-points, further k-points of its own for the field's response, spin-polarised): 38 s on 16 vCPUs (AMD EPYC).", "phonopy, phonon spectrum and thermal properties from given force constants (8 atoms): 3 s on 4 vCPUs (AMD EPYC).", "phonopy, phonon density of states from given force constants (8 atoms): 2 s on 4 vCPUs (AMD EPYC).", "phonopy, phonon dispersion from given force constants (8 atoms): 1 s on 4 vCPUs (AMD EPYC).", "Together these used 13 vCPU-hours."]}}